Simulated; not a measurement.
{"title": "I* + H* → HI(g), at the two atoms of one dimer (Si–I and Ge–H) on otherwise H-covered Si(001)-2×1", "sort": "recombinative desorption", "process": "epitaxy on Si from the vapour, or its doping, pretreatment or contamination", "equation": "I* + H* → HI(g)", "surface": "H-covered Si(001)-2×1: rows of dimers, eight to a cell. Each dangling bond bears H, except at the reacting site. The site is the two atoms of one dimer (Si and Ge), of which the first bears I and the second H. In the equation, * marks a group on the surface.", "series": [{"series": "recombinative desorption, as the reaction changes (crystal: Si; face: (001)-2×1; cover of the other sites: H; site: the two atoms of one dimer; site's atoms: Si and Ge)", "what_changes": "the reaction", "here": "I* + H* → HI(g), at the two atoms of one dimer (Si–I and Ge–H)"}, {"series": "recombinative desorption, as the site's atoms change (reaction: I* + H* → HI(g); crystal: Si; face: (001)-2×1; cover of the other sites: H; site: the two atoms of one dimer)", "what_changes": "the site's atoms", "here": "at the two atoms of one dimer (Si–I and Ge–H)"}, {"series": "recombinative desorption, as the cover of the other sites changes (reaction: I* + H* → HI(g); crystal: Si; face: (001)-2×1; at the two atoms of one dimer (Si–I and Ge–H))", "what_changes": "the cover of the other sites", "here": "H"}, {"series": "recombinative desorption, as the face changes (reaction: I* + H* → HI(g); crystal: Si; cover of the other sites: H; site's atoms: Si and Ge)", "what_changes": "the face", "here": "(001)-2×1, at the two atoms of one dimer (Si–I and Ge–H)"}, {"series": "recombinative desorption, as the site changes (reaction: I* + H* → HI(g); crystal: Si; face: (001)-2×1; cover of the other sites: H; site's atoms: Si and Ge)", "what_changes": "the site", "here": "at the two atoms of one dimer (Si–I and Ge–H)"}], "method": {"slab": "The slab has 7 atomic layers, and was built at the bulk's r²SCAN+rVV10 lattice constants. Its lowest two layers are held, as is the underside's ending of H. The top's reconstruction and cover were chosen, and weren't tested against others. For this record DFT relaxed all but the 64 held atoms of the slab's 160 (GeSi₁₁₁H₄₇I), in a periodic cell of 15.37 by 15.37 Å at 90° (2.36 nm²) that is 27.5 Å high.", "dft": "Plane-wave PAW DFT in our DFT code, with a cutoff of 510 eV (around which the plane waves fade out), the single k-point (0.25, 0.25), Gaussian smearing of 0.02 eV and a dipole correction. Each gas is one molecule in a box, at the same cutoff. Structures were converged on r²SCAN+rVV10's own forces, to 0.03 eV/Å unless a doubt says otherwise, by our optimiser, in which a learned potential only chooses the next point. Each energy is then a single point with a search for lower electronic states, magnetic ones included. The values in HSE06-D3(BJ), rev-vdW-DF2, RPBE and ωB97M-V are such single points on r²SCAN+rVV10's structures, and not those methods' own minima or saddles. RPBE has no dispersion term, so can put a state that dispersion binds, as it does a large adsorbed molecule, far too high.", "search": "Paths were searched with the potential PET-MAD (PET-MAD-S 1.6, learned from r²SCAN without spin), with D3(BJ) added. From 3 choices of reacting atoms it relaxed 189 poses with the bonds half made, tried to climb from 3 of them to saddles, and drove the bonds from 20 other starts, and found 16 paths, repeats included. 3 of the lowest paths were then tried in DFT. The record gives one that runs downhill from the gas if there is one, and otherwise the lowest, preferring those without side reactions. A lower path, or another reaction altogether, may exist.", "clusters": "A value “on a cluster” is the slab's in ωB97M-V, plus the named method's less ωB97M-V's on H13GeISi8, which is cut from each structure around the reacting atoms, with H on its 12 cut bonds. A gas is its own cluster. Those runs are our DFT code's, all-electron and scalar-relativistic, with the functionals in x2c-TZVPPall with added diffuse functions, and with no counterpoise correction. CCSD(T) is on restricted Hartree–Fock orbitals, with a frozen core and frozen natural orbitals, in x2c-TZVPPall, and MP2 adds the step to x2c-QZVPPall with diffuse functions, without extrapolating. Whatever the cluster leaves out, such as most of a molecule's binding by dispersion, stays the hybrid's. As a test of the cut, the change from r²SCAN+rVV10 to ωB97M-V in the reaction energy differs by 0.06 eV between cluster and slab, or 2% of that value.", "zero_point_terms": "They are harmonic, from the vibrations of 8 atoms at and around the reacting bonds, with all the others held. Each is for r²SCAN+rVV10's own states, and needn't suit a method whose value is between others."}, "known_errors": ["This sort of step missed our check against measurements. Against 6 measured barriers to the desorption of H₂ from Si, Ge and diamond, and of HCl and HBr from Ge, with zero-point terms added and the lowest of our mechanisms for each, r²SCAN+rVV10 was off by 0.33 eV on average (15% of their mean size), and too high in 4. On the same structures the error was 0.34 eV (15%) in HSE06-D3(BJ), 0.43 eV (19%) in rev-vdW-DF2, 0.49 eV (21%) in RPBE. Of 8 differences over 0.3 eV between those cases, r²SCAN+rVV10 had the right sign in 8, and was off by 0.63 eV (39%) on average. Most of the references rest on desorption peaks with an assumed prefactor, and are uncertain by about 15%. The largest misses, on diamond, are each for one mechanism. ", "In 94 random steps of this kind, a second search with two to four times the tries found a path more than 0.1 eV lower, or one with no barrier, in 6, where barriers averaged 1.0 eV. Six slower ones hadn't ended, and neither search can find a mechanism that wasn't among its routes.", "On our structures, mostly of non-metals, VASP's single points repeated 133 of r²SCAN+rVV10's barriers to 0.008 eV on average (1% of their mean size), and 159 reaction energies to 0.012 eV (1%). A finer k-mesh moved such values by under 0.01 eV on average (under 1%), and by 0.17 eV at most.", "Energies are electronic ones, extrapolated to no smearing, with no zero-point, thermal or entropy terms and no spin–orbit coupling. They hold for this slab and coverage, and the slab's size wasn't varied for this case."], "doubts": ["Some of these results are doubtful; see the notes after them."], "reacting_bonds": {"site_and_mechanism": "the two groups join and leave", "bonds_to_form": ["I159–H160"], "bonds_to_break": ["Ge12–H160"], "bonds_free_to_break_or_stay": ["Si11–I159"]}, "outcome": "No saddle was found. The path rose to a shallow minimum 2.34 eV above its start. So as far as it was followed, the step needs only the rise to the products apart. The rest of the way to the gas wasn't calculated.", "values": [{"quantity": "rise with no saddle", "definition": "The energy of the products apart less that of the surface before the step. r²SCAN+rVV10 found no saddle on the way. The other methods didn't test for one.", "eV": {"r²SCAN+rVV10": 2.81, "CCSD(T) on a cluster": 2.85, "HSE06-D3(BJ)": 2.89, "rev-vdW-DF2": 2.48, "RPBE": 2.08, "ωB97M-V": 2.91}, "agreement": "The slab's 4 methods with dispersion span 0.43 eV, or 15% of r²SCAN+rVV10's value.", "zero_point_term_to_add_eV": {"r²SCAN+rVV10": -0.09}}, {"quantity": "reaction energy", "definition": "The energy of the products apart less that of the surface before the step. It's negative where the step releases energy. The surface after is the lowest of 3 relaxed forms.", "eV": {"r²SCAN+rVV10": 2.81, "CCSD(T) on a cluster": 2.85, "HSE06-D3(BJ)": 2.89, "rev-vdW-DF2": 2.48, "RPBE": 2.08, "ωB97M-V": 2.91}, "agreement": "The slab's 4 methods with dispersion agree on the sign, and span 0.43 eV, or 15% of r²SCAN+rVV10's value. RPBE, without dispersion, has the same sign as r²SCAN+rVV10.", "zero_point_term_to_add_eV": {"r²SCAN+rVV10": -0.09}}, {"quantity": "reaction energy before anything leaves", "definition": "The energy of the path's end less that of the surface before the step.", "eV": {"r²SCAN+rVV10": 2.34, "CCSD(T) on a cluster": 2.39, "HSE06-D3(BJ)": 2.3, "rev-vdW-DF2": 2.03, "RPBE": 2.02, "ωB97M-V": 2.38}, "agreement": "The slab's 4 methods with dispersion agree on the sign, and span 0.35 eV, or 15% of r²SCAN+rVV10's value. RPBE, without dispersion, has the same sign as r²SCAN+rVV10.", "zero_point_term_to_add_eV": {"r²SCAN+rVV10": -0.06}}, {"quantity": "desorption energy of what leaves", "definition": "The energy of the products apart less that of the path's end. It includes the surface's relaxation afterwards, and no barrier to it was searched for.", "eV": {"r²SCAN+rVV10": 0.47, "CCSD(T) on a cluster": 0.46, "HSE06-D3(BJ)": 0.59, "rev-vdW-DF2": 0.46, "RPBE": 0.05, "ωB97M-V": 0.53}, "agreement": "The slab's 4 methods with dispersion agree on the sign, and span 0.13 eV, or 28% of r²SCAN+rVV10's value. RPBE, without dispersion, has the same sign as r²SCAN+rVV10.", "zero_point_term_to_add_eV": {"r²SCAN+rVV10": -0.03}}], "notes": ["HSE06-D3(BJ)'s values are less sure, since the program warned of the surface after the step (dispersion reference change)."], "states": {"about": "All of these are r²SCAN+rVV10's, unless a key names another method. An atom's number is its place in the cell, and a bonded neighbour is any atom within about 1.3 times the sum of the covalent radii, which at a saddle can be a mere contact. Energies count from the surface before the step, with any arriving gas far away. Stiff vibrations are the harmonic ones above 1300 cm⁻¹, of the atoms around the reacting bonds alone. Bader's charges are left out where their basins were doubtful, and on a slab with covalent bonds between like atoms, where their signs can mislead. Löwdin's are on another scale, and are too positive by the electrons that their orbitals miss, as their mean shows. A slab's gap and edges are those of the whole thin slab at its k-points, surface states and underside included, so they aren't the material's own. Those points omit Γ, so they can overstate even the slab's gap, and serve only to compare states. Where a molecule has no bound empty level, its LUMO is a state of its box. The dipole is the whole cell's, and is positive where its positive end is on top.", "in_order": [{"state": "the surface before the step", "is": "a minimum", "energy_eV": 0.0, "lengths_Å": {"I159–H160": 4.02, "Ge12–H160": 1.53, "Si11–I159": 2.48}, "stiff_vibrations_per_cm": [2073], "bonded_neighbours_Å": {"Si11": "Si27 2.35, Si23 2.35, Ge12 2.45, I159 2.48", "Ge12": "H160 1.53, Si24 2.39, Si28 2.39, Si11 2.45", "I159": "Si11 2.48", "H160": "Ge12 1.53"}, "loewdin_charges_e": {"Si11": 0.2, "Ge12": 0.03, "I159": -0.12, "H160": -0.01, "mean of all atoms": 0.04}, "gap_eV": {"r²SCAN+rVV10": 1.97, "HSE06-D3(BJ)": 2.43}, "band_edges_from_the_vacuum_eV": {"r²SCAN+rVV10": {"highest_filled": -5.46, "lowest_empty": -3.49}, "HSE06-D3(BJ)": {"highest_filled": -5.71, "lowest_empty": -3.29}}, "dipole_e_Å": 0.09}, {"state": "the path's start", "is": "a minimum", "energy_eV": 0.0, "lengths_Å": {"I159–H160": 4.02, "Ge12–H160": 1.53, "Si11–I159": 2.48}}, {"state": "the path's end", "is": "a minimum", "energy_eV": 2.34, "lengths_Å": {"I159–H160": 1.62, "Ge12–H160": 3.52, "Si11–I159": 2.89}, "stiff_vibrations_per_cm": [2230], "bonded_neighbours_Å": {"Si11": "Si27 2.34, Si23 2.34, Ge12 2.47, I159 2.89", "Ge12": "Si24 2.47, Si28 2.47, Si11 2.47", "I159": "H160 1.62, Si11 2.89", "H160": "I159 1.62"}, "loewdin_charges_e": {"Si11": 0.19, "Ge12": -0.26, "I159": 0.25, "H160": 0.13, "mean of all atoms": 0.04}, "gap_eV": {"r²SCAN+rVV10": 1.57, "HSE06-D3(BJ)": 1.99}, "dipole_e_Å": 0.56}, {"state": "the surface after the step", "is": "a minimum", "bonded_neighbours_Å": {"Si11": "Si23 2.33, Si27 2.33, Ge12 2.40", "Ge12": "Si11 2.40, Si28 2.46, Si24 2.46"}, "loewdin_charges_e": {"Si11": 0.27, "Ge12": -0.19, "mean of all atoms": 0.04}, "gap_eV": {"r²SCAN+rVV10": 1.23, "HSE06-D3(BJ)": 1.64}, "band_edges_from_the_vacuum_eV": {"r²SCAN+rVV10": {"highest_filled": -5.28, "lowest_empty": -4.05}, "HSE06-D3(BJ)": {"highest_filled": -5.47, "lowest_empty": -3.83}}, "dipole_e_Å": 0.15}, {"state": "the leaving gas", "is": "a molecule of HI", "lengths_Å": {"I159–H160": 1.61}, "stiff_vibrations_per_cm": [2320], "bonded_neighbours_Å": {"I159": "H160 1.61", "H160": "I159 1.61"}, "loewdin_charges_e": {"I159": -0.04, "H160": 0.11, "mean of all atoms": 0.04}, "homo_lumo_gap_eV": {"r²SCAN+rVV10": 5.62, "HSE06-D3(BJ)": 6.19}}]}, "structures": {"about": "Positions in Å of the reacting groups and the atoms that hold them, with the vacuum along +z. The slab is periodic in its plane, so two bonded atoms may be printed a cell apart. The minima and saddles are r²SCAN+rVV10's.", "the path's start": "Si11 8.37 7.69 14.94; Ge12 10.82 7.69 15.02; Si23 7.79 5.75 13.75; Si24 11.43 5.74 13.77; Si27 7.79 9.63 13.75; Si28 11.43 9.63 13.77; I159 7.37 7.69 17.21; H160 11.33 7.69 16.47", "the path's end": "Si11 8.64 7.69 14.70; Ge12 11.01 7.69 15.40; Si23 7.79 5.73 13.73; Si24 11.41 5.84 13.82; Si27 7.79 9.64 13.73; Si28 11.41 9.54 13.82; I159 7.25 7.71 17.24; H160 8.66 7.59 18.02"}, "notes_on_the_results": {"doubts": ["Another proposed path, which might be lower, came to nothing in DFT. The path has a hump, at which no saddle was found."]}, "run_times": ["relaxations with the learned potential PET-MAD and D3(BJ) (160 atoms): 28 s on 8 vCPUs (Intel Xeon).", "search for the step's paths with the learned potential PET-MAD and D3(BJ) (160 atoms): 8,005 s on 16 vCPUs (Intel Xeon).", "r²SCAN+rVV10 relaxation in our DFT code, with the learned potential PET-MAD choosing the steps, 4 runs (158 to 160 atoms): 81 to 158 s each on 16 vCPUs (AMD EPYC, AMD EPYC 9755, Intel Xeon).", "r²SCAN+rVV10 single point in our DFT code, with a search for lower electronic states, 7 runs (158 to 160 atoms): 108 to 308 s each on 16 vCPUs (AMD EPYC, AMD EPYC 9755, Intel Xeon).", "r²SCAN+rVV10 search for saddles and their ends in our DFT code, with the learned potential PET-MAD choosing the steps (160 atoms): 21,377 s on 16 vCPUs (AMD EPYC).", "r²SCAN+rVV10 relaxation of a molecule in our DFT code, with the learned potential PET-MAD choosing the steps (2 atoms): 15 s on 8 vCPUs (AMD EPYC).", "r²SCAN+rVV10 single point of a molecule in our DFT code, with a search for lower electronic states (2 atoms): 24 s on 8 vCPUs (AMD EPYC 9755).", "rev-vdW-DF2 single point of a molecule in our DFT code, with a search for lower electronic states (2 atoms): 18 s on 8 vCPUs (AMD EPYC 9755).", "RPBE single point of a molecule in our DFT code, with a search for lower electronic states (2 atoms): 6 s on 8 vCPUs (AMD EPYC 9755).", "HSE06-D3(BJ) single point of a molecule in our DFT code, with a search for lower electronic states (2 atoms): 14 s on 8 vCPUs (AMD EPYC 9755).", "ωB97M-V single point of a molecule in our DFT code, with a search for lower electronic states (2 atoms): 37 s on 8 vCPUs (AMD EPYC).", "rev-vdW-DF2 single point in our DFT code, with a search for lower electronic states (160 atoms): 149 s on 16 vCPUs (AMD EPYC 9755).", "RPBE single point in our DFT code, with a search for lower electronic states (160 atoms): 56 s on 16 vCPUs (AMD EPYC).", "HSE06-D3(BJ) single point in our DFT code, with a search for lower electronic states (160 atoms): 28 s on one H100.", "ωB97M-V single point in our DFT code, with a search for lower electronic states (160 atoms): 85 s on one H100.", "rev-vdW-DF2 single points on 2 structures in our DFT code, with a search for lower electronic states (160 atoms): 134 s on 16 vCPUs (AMD EPYC).", "RPBE single points on 2 structures in our DFT code, with a search for lower electronic states (160 atoms): 127 s on 16 vCPUs (AMD EPYC).", "HSE06-D3(BJ) single points on 2 structures in our DFT code, with a search for lower electronic states (160 atoms): 44 s on one H100.", "ωB97M-V single points on 2 structures in our DFT code, with a search for lower electronic states (160 atoms): 160 s on one H100.", "r²SCAN+rVV10 force constants by finite differences in our DFT code, 3 runs (158 to 160 atoms): 617 to 1,116 s each on 16 vCPUs (AMD EPYC, Intel Xeon, Intel Xeon 6975P-C).", "r²SCAN+rVV10 force constants by finite differences in our DFT code (2 atoms): 25 s on 8 vCPUs (AMD EPYC).", "single points of a molecule or a capped cluster in HSE06-D3(BJ), ωB97M-V, r²SCAN+rVV10, in a triple-zeta basis, in our DFT code, 4 runs (2 to 23 atoms): 4 to 66 s each on 8 vCPUs (AMD EPYC, AMD EPYC 9755).", "CCSD(T) of a molecule or a capped cluster in a triple-zeta basis, with MP2 in a quadruple-zeta one, in our DFT code, 3 runs (21 to 23 atoms): 136 to 146 s each on 32 vCPUs (AMD EPYC).", "CCSD(T) of a molecule or a capped cluster in a triple-zeta basis, with MP2 in a quadruple-zeta one, in our DFT code (2 atoms): 5 s on 8 vCPUs (AMD EPYC)."]}